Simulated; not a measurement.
{"formula": "UO(AsO4)", "space_group": "C2/c", "property": "altermagnetism and spin splitting", "method": {"name": "r²SCAN+U (U = 1 eV on uranium)", "program": "dft", "known_error": "Its classing of a given order agreed with a second analysis for all 137 antiferromagnets in our tests, and r²SCAN overstated the largest splitting by 40% in the one metal that we set against photoemission (Yang et al., arXiv:2405.12575)."}, "notes": ["These values belong to the calculated collinear order, which may well not be the real one, and another order would have others.", "The remaining notes are on the crystal's structure and ground state.", "The moments on uranium are the spins alone, without the orbital moment, which opposes the spin and is usually as large or larger. The real moments on uranium, and their order, may be quite different, or they may vanish.", "In our tests on UO₂, CeO₂ and CeF₃, the gap in r²SCAN+U was about 1 to 3 eV too narrow (against the measured gaps in Chen and Kaltsoyannis, J. Phys. Chem. C 126, 11426, 2022; Lukens et al., Chemical Science, 2023; and Itoh et al., Journal of Luminescence, 2009).", "With spin–orbit coupling a gap in r²SCAN+U is usually too narrow, so it needn't be nearer the real one than the gap without.", "r²SCAN+U can choose the wrong magnetic order, or give one to a crystal that really has none."], "caution": "The crystal's structure or ground state is in some doubt; see the notes after the results.", "structure": {"cell": {"a": 8.245, "b": 7.918, "c": 8.05, "beta": 120.02}, "sites": [["U", "4a", 0, 0, 0], ["As", "4e", 0, 0.3873, 0.25], ["O", "4e", 0, 0.9402, 0.25], ["O", "8f", -0.0119, 0.2644, 0.0724], ["O", "8f", 0.1923, 0.5082, 0.3393]], "relaxed_in": "r²SCAN+U (U = 1 eV on uranium)", "starting_structure": "a calculated one from the Alexandria database"}, "values": {"is_altermagnet": true, "largest_spin_moment_within_a_sphere_μB": 0.89, "wave_type": "d", "mean_splitting_in_the_top_1_eV_of_filled_states_eV": 0.005, "mean_splitting_in_the_bottom_1_eV_of_empty_states_eV": 0.031, "largest_splitting_in_those_filled_states_eV": 0.023, "is_clearly_below_other_sorts_of_order": false, "best_other_order_less_best_altermagnet_meV_per_magnetic_atom": null}, "ground_state": {"method": "r²SCAN+U", "program": "dft", "energy_above_hull_meV_per_atom": 0, "magnetic_order": "antiferromagnetic"}, "notes_on_the_results": {"notes": ["In the calculated order, spins are opposed in all of the U–U pairs at 4.02 Å and in all at 5.68 Å. The real crystal's pattern can be another.", "It is an altermagnet, of d-wave type. No translation or inversion takes one spin's atoms to the other's, but a twofold rotation does. So the two spins' bands are split, with a sign that changes across two surfaces through Γ. Of the orders that were searched, the best that isn't an altermagnet came out no higher than it. That compares the best order of each sort on the structure and k-points of the search's rougher runs, and so leaves out what each gains by relaxing. The two oppose about the same shares of the near pairs of spins, so a list of orders by those shares may show them as one. An order that alternates from cell to cell is no altermagnet. For each of the 5 distinct ways to double the cell, the one that is most like this order was also run, with no atom moved from this order's own relaxed structure. The lowest of those, which alternates across the (010) planes, lies within 0.5 meV per U of it, which is too close to rank.", "The splittings leave out spin–orbit coupling, and are between each band and the same band of the other spin at its k-point. A mean splitting is over a mesh of 1,009 k-points that is skewed to keep off the planes where symmetry allows no splitting. The largest splitting found in the top 1 eV of the filled states is 0.023 eV, between −0.98 and −0.96 eV from the valence top, at the zone-boundary point k = (0.5, 0.5, 0). Bands are paired in order of energy, which understates a splitting where they cross. Here k is in the reciprocal axes of the conventional cell.", "The remaining notes are on the crystal's structure and ground state.", "Learned potentials relaxed some other structures of this formula and put them higher, and DFT didn't calculate them, so one may still be lower."]}, "run_times": {"this_property": ["r²SCAN+U single point with band energies (14 atoms, 180 k-points, bands at 504 k-points, spin-polarised): 2.3 min on 16 vCPUs (Intel Xeon).", "r²SCAN+U single point, 6 runs (spin-polarised): from 30 s to 1.8 min (both of those: 28 atoms, 48 k-points) on 16 vCPUs, summing to 6.6 min.", "Together these used 2.4 vCPU-hours."]}}